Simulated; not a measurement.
{"formula": "NaAgO", "space_group": "I4/mmm", "property": "Bader charges", "method": {"name": "r²SCAN, with Bader's analysis of the density", "program": "our DFT code", "known_error": "In our tests on over 100 crystals, our DFT code's and VASP's mean charges of an element differed by 0.01 e in the median, and by about 0.3 e at most, in perchlorates, where our DFT code's match a calculation with all the electrons."}, "notes": ["A Bader charge is not an oxidation state: in a salt it's usually smaller, and in an alloy it also counts how the atoms share the space.", "Our own script averages the atoms' charges, and gives any maximum of the density on a bond between two like atoms of a non-metal or metalloid to those atoms.", "The remaining notes are on the crystal's structure and ground state.", "r²SCAN puts Cu's and Ag's filled d levels too high, so such a compound's gap is typically 0.8 to 1.5 eV too narrow, and can close."], "structure": {"cell": {"a": 9.426, "c": 4.6}, "sites": [["Na", "8i", 0.3405, 0, 0], ["Ag", "8h", 0.3421, 0.3421, 0], ["O", "8j", 0.1903, 0.5, 0]], "relaxed_in": "r²SCAN", "starting_structure": "a measured one from the Crystallography Open Database"}, "values": {"mean_charges_e": {"Na": 0.86, "Ag": 0.34, "O": -1.2}, "mean_basin_volumes_Å3": {"Na": 8.6, "Ag": 27.4, "O": 14.8}}, "ground_state": {"method": "r²SCAN", "program": "our DFT code", "energy_above_hull_meV_per_atom": 0, "magnetic_order": "none"}, "run_times": {"this_property": ["Our DFT code, r²SCAN single point with Bader charges (12 atoms, 180 k-points): 11 s on 4 vCPUs (AMD EPYC)."]}}